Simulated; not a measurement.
{"formula": "La9MgIn2", "space_group": "P4/mmm", "property": "magnetic ground state among collinear orders", "method": {"name": "r²SCAN", "program": "dft", "known_error": "On metals with no moment on V to Ni or in an f shell in our tests, it told rightly whether a magnet has a net moment or is an antiferromagnet in 4 of 7, gave moments to 7 of 18 that have no magnetic order, and made weak magnets' moments several times too large. Its competing phases and elements may have used any of our builds. Put on one zero, their energies agreed within 0.13 meV per atom in nine of ten, but about one magnetic run in fifty ended in another state."}, "notes": ["The moments are spins alone, and a site's is that within a sphere whose radius is about 0.4 of its atom's shortest bond.", "A label such as La1 counts that element's sites, in the structure's order.", "The polarisation is averaged over about 0.1 eV."], "caution": "Some of these results are doubtful; see the notes after them.", "values": {"magnetic_order": "ferrimagnetic", "kind_of_order_is_decided_in_this_method": false, "net_moment_μB_per_formula_unit": 0.69, "magnetisation_T": 0.02, "site_moments_μB": {"La1": -0.2, "La2": 0.1, "La3": 0.17, "La4": 0.03}, "spin_polarisation_at_fermi_level_percent": 11, "list_of_orders": [{"order": "the ground state's order (spins opposed in all of the La1–La3 pairs at 5.00 Å and none of the La3–La3 pairs at 5.19 Å)", "energy_meV_per_magnetic_atom": 0}, {"order": "spins opposed in all of the La1–La3 pairs at 5.00 Å and all of the La3–La3 pairs at 5.19 Å", "energy_meV_per_magnetic_atom": 1.8}, {"order": "no moments", "energy_meV_per_magnetic_atom": 2.9}]}, "structure": {"cell": {"a": 5.115, "c": 15.195}, "sites": [["La", "1a", 0, 0, 0], ["La", "2e", 0, 0.5, 0.5], ["La", "2g", 0, 0, 0.3291], ["La", "4i", 0, 0.5, 0.1697], ["Mg", "1c", 0.5, 0.5, 0], ["In", "2h", 0.5, 0.5, 0.3351]], "relaxed_in": "r²SCAN", "starting_structure": "a calculated one from the Alexandria database"}, "ground_state": {"method": "r²SCAN", "program": "dft", "energy_above_hull_meV_per_atom": 19}, "notes_on_the_results": {"notes": ["By their coarse meshes of k-points, the list's energies can be several meV off.", "The magnetic order is undecided, since the lowest states are too close to rank with confidence. One of them has opposed spins and no net moment, and the values are for another. Spins are parallel out to 3.65 Å, and opposed in all of the La1–La3 pairs at 5.00 Å and in none of the La1–La1 pairs at 5.11 Å. DFT often gives a metal weak moments that the real one lacks, so this one's may not be real.", "This is the lowest state found from 13 collinear starts. The list's distances and energies, per magnetic atom, are from rougher runs with fewer k-points, on the structure relaxed from parallel spins. Some spins of a parallel start turned over by themselves, so there is no relaxed parallel state to compare with. The atoms that count as magnetic here are 5/9 of the La."]}}